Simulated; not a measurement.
{"formula": "Sr2InTaO6", "space_group": "I4/m", "property": "orbital make-up of the electronic states", "method": {"name": "r²SCAN, with Löwdin's projections of the states", "program": "our DFT code", "known_error": "In our tests on 61 crystals, our DFT code and VASP agreed within 0.05 eV on a centre and 1 point on a share nine times in ten, but another choice of orbitals often changes a share by 10 to 60% of itself, and typically moves a centre by 0.1 eV, or by 0.3 for an early metal's d and 0.7 for a metal's p."}, "notes": ["Our DFT code projects the states on free atoms' orbitals, made orthogonal by Löwdin's method, and our own script averages over energy, so counts and shares are approximate.", "A shell's centre is the mean energy of the middle 80% of its filled states, over all its element's atoms, and its marks are the means around their 10% and 90% points. Its count includes its share of the bonds, so a formally empty shell has one too.", "What a shell has below the lowest energy that is counted, as in the 2s bands of N, O and F, is left out, so its count can be short.", "Energies are from the valence-band top, and states are counted down to −12 eV, or −17 for In 5s. A shell may have gaps between its marks, so its centre is a mean and needn't be a level. Weight in a distant band can pull a mark far out, and the centre too.", "The shares of the highest filled and the lowest empty state are means over any states that are degenerate with them. Those within 0.3 eV can differ, since a flatter band nearby can outweigh that state.", "The rest of the states lies in shells that aren't named, such as most elements' outer s, or in no orbital, as between the atoms. Most metals' empty p shells aren't projected on, so their neighbours' counts and shares take in part of that weight.", "The empty d shell of Sr is projected on for the shares, and not for the counts.", "The d shell of Sr is wide enough to take in part of the neighbours' states, so its weight in the filled states can be too high.", "These states are calculated without spin–orbit coupling, which would split In 5p and Ta 5d.", "The remaining notes are on the crystal's structure and ground state.", "A real form can lie above another if it is made at high pressure or temperature. DFT can also misrank two forms, as r²SCAN puts rutile above anatase, and hcp Co above bcc.", "In a wide-gap oxide of Ti, V, Nb, Ta, Mo or W, the gap in r²SCAN is typically 0 to 15% below the measured edge of absorption, by our tests."], "structure": {"cell": {"a": 5.707, "c": 8.248}, "sites": [["Sr", "4d", 0, 0.5, 0.25], ["In", "2a", 0, 0, 0], ["Ta", "2b", 0, 0, 0.5], ["O", "4e", 0, 0, 0.2596], ["O", "8h", 0.2063, 0.3144, 0]], "relaxed_in": "r²SCAN", "starting_structure": "a calculated one from the Materials Project"}, "values": {"filled_shells": {"In 5s": {"electrons_per_atom": 0.5, "centre_eV": -5.19, "lower_mark_eV": -5.6, "upper_mark_eV": -3.2}, "In 5p": {"electrons_per_atom": 0.7, "centre_eV": -3.19, "lower_mark_eV": -4.2, "upper_mark_eV": -1.1}, "Ta 5d": {"electrons_per_atom": 2.4, "centre_eV": -3.23, "lower_mark_eV": -4.4, "upper_mark_eV": -2.2}, "O 2p": {"electrons_per_atom": 5.1, "centre_eV": -1.69, "lower_mark_eV": -3.9, "upper_mark_eV": -0.2}}, "shares_within_0.3_eV_of_the_valence_band_top_percent": {"O 2p": 95, "Sr 4d": 2, "the rest": 2}, "shares_within_0.3_eV_of_the_conduction_band_bottom_percent": {"Ta 5d": 57, "O 2p": 15, "In 5s": 14, "Sr 4d": 5, "In 5p": 1, "the rest": 9}, "shares_of_the_highest_filled_state_percent": {"O 2p": 96, "Sr 4d": 3, "the rest": 1}, "shares_of_the_lowest_empty_state_percent": {"Ta 5d": 46, "In 5s": 31, "O 2p": 9, "the rest": 13}}, "ground_state": {"method": "r²SCAN", "program": "our DFT code", "energy_above_hull_meV_per_atom": 7, "magnetic_order": "none"}, "notes_on_the_results": {"notes": ["The remaining notes are on the crystal's structure and ground state.", "The crystal lies 7 meV per atom above another structure of this formula, a measured one (COD 1544359) in space group P2_1/c."]}, "run_times": {"this_property": ["Our DFT code, r²SCAN single point with density of states, 2 runs (10 atoms, 6×6×6 k-mesh, 14×14×14 k-mesh for the density of states): 12 to 14 s each on 16 vCPUs (AMD EPYC).", "Of these, the runs added for the analysis of the shells (methods run: r²SCAN) used 3.7 vCPU-minutes.", "Of these, the runs added for the analysis of the band edges (methods run: r²SCAN) used 3.2 vCPU-minutes.", "A calculation may also rest on runs that weren't added for it."]}}